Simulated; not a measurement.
{"formula": "YMg2Rh4Sn", "space_group": "R-3m", "property": "plasma frequency and Fermi velocity", "method": {"name": "r²SCAN", "program": "The DFT code and BoltzTraP2 26.3.1", "known_error": "In our tests on 28 metals, its plasma frequencies missed the measured ones by 13% in the median and were mostly too high, most of all in the magnets Fe and FeSn, at 1.7 and 2.6 times the measured."}, "notes": ["BoltzTraP2 interpolated the bands from 396 irreducible k-points. The sums over the Fermi surface are at 300 K, without spin–orbit coupling. The plasma frequency is Drude's, unscreened. All electrons are taken to have one mean free path λ, which isn't calculated. Correlations that make electrons heavier are left out."], "structure": {"cell": {"a": 4.528, "c": 22.211}, "sites": [["Y", "3a", 0, 0, 0], ["Mg", "6c", 0, 0, 0.2491], ["Rh", "6c", 0, 0, 0.1286], ["Rh", "6c", 0, 0, 0.38], ["Sn", "3b", 0, 0, 0.5]], "relaxed_in": "r²SCAN", "starting_structure": "a calculated one from the Alexandria database"}, "values": {"plasma_frequency_eV": 3.68, "rms_fermi_velocity_1e5_m_per_s": 6.02, "resistivity_times_mean_free_path_1e-16_ohm_m2": 23.2, "lowest_plasma_frequency_eV": 3.54, "highest_plasma_frequency_eV": 3.75, "resistivity_times_mean_free_path_along_best_axis_1e-16_ohm_m2": 22.5, "resistivity_times_mean_free_path_along_worst_axis_1e-16_ohm_m2": 24.9}, "ground_state": {"method": "r²SCAN", "program": "dft", "energy_above_hull_meV_per_atom": 14, "magnetic_order": "none"}, "notes_on_the_results": {"notes": ["The plasma frequency is 3.75 eV in the ab plane and 3.54 along c, with a root mean square of 3.68. On their own k-mesh, these sums have 0.23 states per eV and atom at the Fermi level.", "The resistivity times λ is 22.5 × 10⁻¹⁶ Ω m² in the ab plane and 24.9 along c, with a harmonic mean of 23.2."]}, "run_times": {"this_property": ["r²SCAN single point with band energies, 2 runs (8 atoms, 392 k-points): 14 s (bands at 58 k-points) and 22 s (bands at 169 k-points) on 4 vCPUs (AMD EPYC).", "r²SCAN single point with band energies, 3 runs (8 atoms, 392 k-points): from 10 s (bands at 396 k-points) to 13 s (bands at 320 k-points) on 16 vCPUs (AMD EPYC), summing to 36 s.", "BoltzTraP2, band interpolation and Boltzmann transport, 3 runs (8 atoms, 4 bands): from 4 s (58 irreducible k-points) to 6 s (396 irreducible k-points) on 4 vCPUs (AMD EPYC), summing to 15 s.", "Together these used 13 vCPU-minutes."]}}